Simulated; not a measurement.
{"formula": "Rh2Si", "space_group": "Pnma", "property": "plasma frequency and Fermi velocity", "method": {"name": "r²SCAN", "program": "The DFT code and BoltzTraP2 26.3.1", "known_error": "In our tests on 28 metals, its plasma frequencies missed the measured ones by 13% in the median and were mostly too high, most of all in the magnets Fe and FeSn, at 1.7 and 2.6 times the measured."}, "notes": ["BoltzTraP2 interpolated the bands from 1467 irreducible k-points. The sums over the Fermi surface are at 300 K, without spin–orbit coupling. The plasma frequency is Drude's, unscreened. All electrons are taken to have one mean free path λ, which isn't calculated. Correlations that make electrons heavier are left out."], "values": {"plasma_frequency_eV": 3.1, "rms_fermi_velocity_1e5_m_per_s": 2.52, "resistivity_times_mean_free_path_1e-16_ohm_m2": 14.2, "lowest_plasma_frequency_eV": 2.87, "highest_plasma_frequency_eV": 3.45, "resistivity_times_mean_free_path_along_best_axis_1e-16_ohm_m2": 11.7, "resistivity_times_mean_free_path_along_worst_axis_1e-16_ohm_m2": 16.1}, "structure": {"cell": {"a": 5.455, "b": 3.922, "c": 7.364}, "sites": [["Rh", "4c", 0.0269, 0.25, 0.1962], ["Rh", "4c", 0.1588, 0.25, 0.5697], ["Si", "4c", 0.2233, 0.25, 0.8935]], "relaxed_in": "r²SCAN", "starting_structure": "a calculated one from the Materials Project"}, "ground_state": {"method": "r²SCAN", "program": "dft", "energy_above_hull_meV_per_atom": 0, "magnetic_order": "none"}, "notes_on_the_results": {"notes": ["The plasma frequency is 3.45 eV along c, 2.96 along a and 2.87 along b, with a root mean square of 3.10.", "The resistivity times λ is 11.7 × 10⁻¹⁶ Ω m² along c, 15.9 along a and 16.1 along b, with a harmonic mean of 14.2."]}, "run_times": {"this_property": ["r²SCAN single point with band energies, 8 runs (12 atoms, 280 k-points): from 14 s (bands at 96 k-points) to 99 s (bands at 320 k-points) on 4 vCPUs, summing to 5.2 min.", "BoltzTraP2, band interpolation and Boltzmann transport, 4 runs (12 atoms, 8 bands): from 3 s (96 irreducible k-points) to 11 s (1,467 irreducible k-points) on 4 vCPUs (Intel Xeon), summing to 21 s.", "Together these used 22 vCPU-minutes."]}}